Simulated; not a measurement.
{"formula": "KSeO2F", "space_group": "P2_1/m", "property": "band gap under pressure", "method": {"name": "r²SCAN, from cells of slightly less and more volume with the shape and atoms relaxed, at 0 K", "program": "dft", "known_error": "In our tests of r²SCAN on nine mostly stiff crystals without moments, the gap's dE/d ln V was on average 1.0 eV from the measured one and its dE/dP 7 meV per GPa, though a soft crystal's error per GPa can be many times that."}, "notes": ["The remaining notes are on the crystal's structure and ground state.", "The gap in r²SCAN is typically 20 to 30% too narrow, by our tests."], "structure": {"cell": {"a": 4.532, "b": 5.991, "c": 7.171, "beta": 109.75}, "sites": [["K", "2e", 0.1537, 0.25, 0.3237], ["Se", "2e", 0.4394, 0.25, 0.8477], ["O", "4f", 0.3622, 0.03, 0.7028], ["F", "2e", 0.0664, 0.25, 0.9117]], "relaxed_in": "r²SCAN", "starting_structure": "a calculated one from the Materials Project"}, "values": {"gap_slope_with_pressure_meV_per_GPa": -96.6, "gap_slope_with_log_volume_eV": 1.92, "least_direct_gap_slope_with_log_volume_eV": 1.96, "hydrostatic_bulk_modulus_GPa": 19.9}, "ground_state": {"method": "r²SCAN", "program": "dft", "energy_above_hull_meV_per_atom": 0, "band_gap_eV": 3.85, "magnetic_order": "none"}, "notes_on_the_results": {"notes": ["With 2% less and more volume (steps of 0.02 in ln V), and the shape and atoms relaxed, the pressure changes by +0.42 and −0.38 GPa, which is a bulk modulus of 19.9 GPa. Each 1% of volume changes a by 0.19%, b by 0.33% and c by 0.35%, and the angles too.", "The r²SCAN gap changes by −38 meV when squeezed and by +39 meV when stretched, so dE/d ln V is 1.92 eV and dE/dP is −96.6 meV per GPa.", "The least direct gap changes by −39 meV when squeezed and by +40 meV when stretched, so its dE/d ln V is 1.96 eV and its dE/dP is −98.3 meV per GPa."]}, "run_times": {"this_property": ["r²SCAN relaxation in a fixed cell, 9 runs (10 atoms, 192 k-points): from 9 s (1 step) to 21 s (5 steps) on 16 vCPUs (AMD EPYC), summing to 2.1 min.", "r²SCAN single point with band energies, 3 runs (10 atoms, 60 k-points): from 13 s (bands at 76 k-points) to 19 s (bands at 88 k-points) on 4 vCPUs (AMD EPYC), summing to 47 s.", "Together these used 36 vCPU-minutes."]}}